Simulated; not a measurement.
{"material": "Fm-3m Pd(100) on P6₃/mmc CrSb(10-10)", "family": "joints between two conductors", "design": {"substrate": "CrSb", "film": "Pd", "fit": 1}, "method": "One abrupt interface between two stoichiometric slabs in vacuum, at 0 K, with the film strained to the substrate. Indices are on the axes of each space group's standard setting. Each crystal was relaxed beforehand in r²SCAN+rVV10 in VASP. The learned potential PET-MAD ranked its faces and endings, and with D3 chose the arrangement, and but for magnetic metals and some other magnets set the film's thinning and inner displacements and each slab's far face, which DFT holds as they are. r²SCAN+rVV10 in our DFT code (PAW, 480 eV, dipole correction) relaxed up to 6 Å on each side of the interface, and the same atoms of each slab alone, for up to three pairs of endings. The values are those of the pair with the highest work of separation less the cost of its two cuts, which is the potential's less what the bare slabs gain in DFT.", "check_against_measurements": {"summary": "The works were compared with published values for 30 pairs. The 6 pairs of solid elements, whose values rest on estimated surface energies, were 0.27 J/m² off (root mean square), but the 24 of a metal on a carbide, nitride or boride, mostly measured as liquid drops and then raised by 28% (the median by which the solid metals' calculated surface energies exceed their liquids' measured surface tensions), were 1.3 J/m² too high on average, and their differences hardly beat predicting none (1.15 against 1.26 J/m²). The work functions of 41 faces, nearly all of elements, were 0.31 eV off, and 0.11 eV too low on average. Works between other compounds, and the distance, are unchecked. About a fifth of the library was added after this comparison: most of its magnets, ordered alloys and semimetals, every crystal of over 24 atoms, and those with Pr, Nd or a noble gas.", "properties": {"work of separation": {"bar": "missed, with an error in a change of 1.18 J/m², against a bar of 0.45 and 1.44 for predicting no change", "least_change_taken_as_resolved": "1.45 J/m²"}, "contact potential": {"bar": "missed, with an error in a change of 0.41 eV, against a bar of 0.30 and 0.82 for predicting no change", "least_change_taken_as_resolved": "0.45 eV"}}}, "warnings": ["r²SCAN often makes a magnetic metal's moments too large, as it may CrSb's.", "Nothing tests how far the two crystals would react in time, or whether this interface could be grown. Other faces, endings or oxygen contents can give very different values."], "substrate": {"formula": "CrSb", "space_group": "P6_3/mmc", "lattice_lengths_A": [4.161, 4.161, 5.501], "face": "(10-10)", "cells_in_the_ending": 1, "outer_planes_before_relaxing": "Sb, Cr₂ at 1.2 Å, Sb at 2.4 Å", "on_the_relaxed_bare_face": "each element's outermost atom lies at a depth of 0.0 Å for Sb and 1.1 Å for Cr", "space_group_note": "The group is that without the spins. The cell was relaxed in a magnetic order of lower symmetry.", "bare_work_function_eV": 5.01}, "film": {"formula": "Pd", "space_group": "Fm-3m", "lattice_lengths_A": [3.897, 3.897, 3.897], "face": "(100)", "cells_in_the_ending": 1, "outer_planes_before_relaxing": "Pd, Pd at 1.9 Å", "note": "The lattice lengths are the unstrained crystal's, and the bare levels the strained film's.", "bare_work_function_eV": 5.16}, "fit": "6 cells of Pd(100) on 2 of CrSb(10-10), with [011] along [0001], in 45.8 Å² and 68 atoms; the film is strained by +0.7% and −0.2% in the plane and −0.3% along its normal", "values": {"work_of_separation_J_per_m2": 3.11, "shortest_distance_across_A": 2.51, "contact_potential_eV": 0.15}, "standard_errors": {}, "definitions": {"work_of_separation_J_per_m2": "The energy to part the interface into two relaxed slabs, with the film still strained.", "shortest_distance_across_A": "The shortest distance between an atom of the substrate and one of the film.", "contact_potential_eV": "The film's work function less the substrate's, on the bare faces that join."}, "search": ["the learned potential PET-MAD, with D3's dispersion, relaxed 32 placings, and has a work of separation of 3.25 J/m² for this one", "CrSb ends, before relaxing and in one cell of its face, in Sb, Cr₂ at 1.2 Å, Sb at 2.4 Å", "the potential has no spin, and was given V in place of Cr", "in the search, magnetic CrSb kept its bulk's structure throughout"], "other_endings": [], "bonding": "shortest distance across 2.51 Å (Pd–Sb, the film's atom first); contacts within 1.17 times their covalent radii and 0.7 Å of both atoms' shortest: Pd–Sb 13.1 per nm² at 2.51–2.63 Å, Pd–Cr 8.7 per nm² at 2.77–2.78 Å", "magnetism": ["bulk CrSb is antiferromagnetic, with 3.4 µB on Cr, which came lowest from 6 collinear starts in VASP's r²SCAN before it was relaxed, by 107 meV for each magnetic atom; longer and non-collinear orders weren't tried, and the real crystal's may differ", "in our DFT code's spheres, which differ from VASP's, its magnetic atoms nearest the interface have 3.2 µB on Cr, against 3.4 µB on Cr at the bare face; inside the slab they have 3.2 µB on Cr", "CrSb's cells are counted as magnetic ones, and its slab's moments needn't cancel", "with spins started as in the bulk, the joined cell has 11.1 µB, and its parts 0.0"], "moments_of_the_structures_atoms_bohr_magnetons": [-0.0, 3.42, -3.42, -0.0, -0.0, 3.21, -3.21, 0.0, 0.0, 3.19, -3.2, -0.0, -0.0, 3.24, -3.24, -0.0, -0.0, 3.42, -3.42, -0.0, -0.0, 3.21, -3.21, 0.0, 0.0, 3.19, -3.19, -0.0, 0.0, 3.25, -3.24, -0.0, 0.3, 0.44, 0.47, 0.39, 0.23, 0.09, 0.3, 0.44, 0.46, 0.4, 0.23, 0.08, 0.3, 0.44, 0.47, 0.4, 0.23, 0.08, 0.3, 0.44, 0.47, 0.41, 0.28, 0.13, 0.29, 0.44, 0.47, 0.41, 0.25, 0.07, 0.3, 0.44, 0.47, 0.41, 0.28, 0.07], "structure": {"cell_A": [[0.0, 5.501, 0.0], [-8.322, 0.0, 0.0], [0.0, 0.0, 38.4]], "symbols": "Sb Cr Cr Sb Sb Cr Cr Sb Sb Cr Cr Sb Sb Cr Cr Sb Sb Cr Cr Sb Sb Cr Cr Sb Sb Cr Cr Sb Sb Cr Cr Sb Pd Pd Pd Pd Pd Pd Pd Pd Pd Pd Pd Pd Pd Pd Pd Pd Pd Pd Pd Pd Pd Pd Pd Pd Pd Pd Pd Pd Pd Pd Pd Pd Pd Pd Pd Pd", "substrate_atoms": 32, "positions_from_the_learned_potential_A": [[-4.16, 1.38, 6.95], [-2.08, 0.0, 8.15], [-2.08, 2.75, 8.15], [-0.0, 4.13, 9.35], [-2.08, 1.38, 10.55], [-0.0, 0.0, 11.75], [-0.0, 2.75, 11.75], [-2.08, 4.13, 12.95], [-4.16, 1.38, 14.15], [-2.08, 0.0, 15.35], [-2.08, 2.75, 15.35], [-0.0, 4.13, 16.56], [-2.08, 1.38, 17.76], [-4.16, 0.0, 18.96], [-4.16, 2.75, 18.96], [-2.08, 4.13, 20.16], [-8.32, 1.38, 6.95], [-6.24, 0.0, 8.15], [-6.24, 2.75, 8.15], [-4.16, 4.13, 9.35], [-6.24, 1.38, 10.55], [-4.16, 0.0, 11.75], [-4.16, 2.75, 11.75], [-6.24, 4.13, 12.95], [-8.32, 1.38, 14.15], [-6.24, 0.0, 15.35], [-6.24, 2.75, 15.35], [-4.16, 4.13, 16.56], [-6.24, 1.38, 17.76], [0.0, 0.0, 18.96], [0.0, 2.75, 18.96], [-6.24, 4.13, 20.16], [-4.86, 1.38, 31.45], [-6.25, 0.0, 29.54], [-4.86, 1.38, 27.62], [-6.25, 0.0, 25.69], [-4.74, 1.38, 23.84], [-6.25, 0.09, 22.11], [-2.09, 1.38, 31.45], [-3.48, 0.0, 29.54], [-2.09, 1.38, 27.62], [-3.43, 0.0, 25.69], [-2.09, 1.39, 23.59], [-3.64, 0.09, 21.55], [-7.64, 1.38, 31.45], [-0.7, 0.0, 29.54], [-7.64, 1.38, 27.62], [-0.75, 0.0, 25.69], [-7.75, 1.38, 23.84], [-0.53, 0.08, 21.56], [-4.86, 4.13, 31.45], [-6.25, 2.75, 29.54], [-4.86, 4.13, 27.62], [-6.25, 2.76, 25.69], [-4.77, 4.13, 23.81], [-6.25, 2.67, 22.12], [-2.09, 4.13, 31.45], [-3.48, 2.75, 29.54], [-2.09, 4.13, 27.62], [-3.43, 2.76, 25.69], [-2.09, 4.14, 23.58], [-3.65, 2.7, 21.57], [-7.64, 4.13, 31.45], [-0.7, 2.75, 29.54], [-7.64, 4.13, 27.62], [-0.75, 2.76, 25.69], [-7.73, 4.13, 23.81], [-0.52, 2.69, 21.56]], "relaxed_positions_A": [[-4.16, 1.38, 6.95], [-2.08, 0.0, 8.15], [-2.08, 2.75, 8.15], [0.0, 4.13, 9.35], [-2.08, 1.38, 10.55], [0.0, 0.0, 11.75], [0.0, 2.75, 11.75], [-2.08, 4.13, 12.95], [-4.16, 1.38, 14.15], [-2.08, 0.0, 15.34], [-2.08, 2.75, 15.34], [-0.0, 4.13, 16.56], [-2.08, 1.37, 17.75], [-4.15, 0.04, 18.96], [-4.14, 2.69, 18.95], [-2.08, 4.12, 19.98], [-8.32, 1.38, 6.95], [-6.24, 0.0, 8.15], [-6.24, 2.75, 8.15], [-4.16, 4.13, 9.35], [-6.24, 1.38, 10.55], [-4.16, 0.0, 11.75], [-4.16, 2.75, 11.75], [-6.24, 4.13, 12.95], [-8.32, 1.38, 14.15], [-6.24, -0.0, 15.34], [-6.24, 2.75, 15.34], [-4.16, 4.13, 16.55], [-6.24, 1.37, 17.74], [-0.01, 0.05, 18.97], [-0.02, 2.7, 18.95], [-6.24, 4.12, 19.79], [-4.86, 1.37, 31.43], [-6.25, -0.0, 29.52], [-4.86, 1.37, 27.6], [-6.25, -0.0, 25.65], [-4.82, 1.37, 23.73], [-6.25, 0.05, 21.85], [-2.08, 1.37, 31.43], [-3.47, -0.0, 29.52], [-2.09, 1.37, 27.6], [-3.46, -0.01, 25.65], [-2.09, 1.37, 23.66], [-3.52, 0.05, 21.66], [-7.63, 1.37, 31.43], [-0.7, -0.0, 29.52], [-7.63, 1.37, 27.6], [-0.71, -0.01, 25.65], [-7.68, 1.37, 23.74], [-0.65, 0.04, 21.66], [-4.86, 4.12, 31.43], [-6.25, 2.75, 29.52], [-4.86, 4.12, 27.6], [-6.25, 2.75, 25.65], [-4.83, 4.12, 23.72], [-6.25, 2.69, 21.86], [-2.08, 4.12, 31.43], [-3.47, 2.75, 29.52], [-2.09, 4.12, 27.6], [-3.46, 2.75, 25.65], [-2.09, 4.12, 23.65], [-3.52, 2.71, 21.66], [-7.63, 4.12, 31.43], [-0.7, 2.75, 29.52], [-7.63, 4.12, 27.6], [-0.71, 2.75, 25.65], [-7.66, 4.12, 23.72], [-0.65, 2.7, 21.66]], "largest_force_eV_per_A": 0.074}, "run_times": ["structure search with the learned potential PET-MAD and D3 (68 atoms): 91 s on 16 vCPUs (AMD EPYC).", "r²SCAN+rVV10 relaxation of a slab in our DFT code, 3 runs (32 to 68 atoms): 44 to 3,209 s each on 16 vCPUs (AMD EPYC, Intel Xeon).", "r²SCAN+rVV10 single point of a slab in our DFT code, 3 runs (32 to 68 atoms): 47 to 670 s each on 16 vCPUs (AMD EPYC, Intel Xeon)."]}